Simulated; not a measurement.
{"material": "amorphous Si₈₀P₂₀ oxide", "family": "silicate glasses and oxynitrides", "design": {"base": "Si", "second": "P", "second_percent": 20, "third": null, "third_percent": 0, "fourth": null, "fourth_percent": 0, "nitrogen": 0}, "nominal_atomic_percent": {"O": 67.74, "P": 6.45, "Si": 25.81}, "method": "One cell of this glass, which learned potentials quenched from the melt and DFT then relaxed. One cell's values scatter about the glass's. Springs kept the hot anions from pairing. So fast a quench leaves more disorder than a real glass has, and the composition may really crystallise or unmix. VASP then calculated the cells in r²SCAN+rVV10 at one k-point, without spin. A cell counts as relaxed if no force is over 0.15 eV/Å. A learned potential proposes how the ions follow a strain or a field, and directions in which it slides are pinned. That can leave one cell's modulus a fifth too high. The moduli are Voigt's averages, an upper bound. Neighbours are counted within 1.32 times the cation's usual distance to its three nearest anions, and their means are over the cations. The mean bond length averages each kind of bond's median. The formation energy is from the elements' crystals and molecules, whose runs had their own cutoff and k-meshes, with no correction. The electrons' responses are plain r²SCAN's. The spectrum is of independent electrons on a finer mesh, with the empty bands raised by HSE06's shift. Tauc's line is fitted where α is 30,000 to 200,000 per cm, and no gap is given where it ends well below the cells' lowest transitions. The index is at 633 nm, from ε∞ in a finite field, with that spectrum's dispersion.", "check_against_measurements": {"summary": "Against measurements on dense films and bulk glasses of oxides and oxynitrides, this method's mean error, and its root-mean-square error in a change, were: density 1% low and 5% (45 cases); Young's modulus 18% low and 21% (29 cases); index 1% high and 3% (34 cases); dielectric constant κ 3% low and 37% (76 cases); Tauc gap 13% low and 23% (31 cases, and 1 with no value). Over amorphous materials of all sorts, they were 1% high and 2% for 50 bond lengths, and 1% high and 13% for 53 coordination numbers. No formation energy or thermal conductivity was compared.", "properties": {"density": {"bar": "met", "least_change_taken_as_resolved": "12%"}, "Young's modulus": {"bar": "missed, with an error in a change of 21% (23% among films), against a bar of 11% and 64% for predicting no change", "least_change_taken_as_resolved": "26%"}, "refractive index": {"bar": "missed, with an error in a change of 4.1% among films, against a bar of 3.5% and 19% for predicting no change", "least_change_taken_as_resolved": "7%"}, "dielectric constant κ": {"bar": "missed, with an error in a change of 37% (45% among films), against a bar of 15% and 90% for predicting no change", "least_change_taken_as_resolved": "45%"}, "Tauc gap": {"bar": "missed, with an error in a change of 23%, against a bar of 9% and 39% for predicting no change", "least_change_taken_as_resolved": "26%"}, "mean bond length": {"bar": "missed, with an error in a change of 2.7% among films, against a bar of 2% and 22% for predicting no change", "least_change_taken_as_resolved": "4%"}, "mean coordination number": {"bar": "missed, with an error in a change of 13% (15% among films), against a bar of 10% and 69% for predicting no change", "least_change_taken_as_resolved": "17%"}}}, "atoms_in_the_cell": {"O": 67, "P": 6, "Si": 26}, "density_g_per_cm3": 2.35, "youngs_modulus_gpa": 68.925, "mean_coordination": 4.0, "mean_bond_length_angstrom": 1.606, "formation_energy_ev_per_atom": -2.848, "bulk_modulus_gpa": 36.856, "shear_modulus_gpa": 29.001, "failures": [], "structure_from_the_learned_potential": {"cubic_cell_side_angstrom": 11.206, "positions_angstrom": {"O": [[9.261, 8.12, 10.105], [3.31, 9.025, 0.448], [5.783, 9.314, 7.372], [10.104, 7.744, 1.282], [9.783, 8.709, 7.448], [9.424, 0.105, 7.218], [10.786, 9.99, 5.374], [1.878, 8.271, 8.374], [8.364, 5.136, 1.616], [8.879, 1.888, 8.831], [7.508, 4.197, 3.96], [11.194, 1.081, 2.061], [3.298, 10.316, 7.523], [2.095, 3.357, 0.291], [4.606, 2.007, 9.382], [10.083, 3.3, 1.039], [5.696, 8.705, 1.703], [3.082, 4.064, 4.915], [0.042, 9.005, 2.966], [4.559, 2.076, 4.166], [8.221, 3.842, 10.411], [7.466, 7.301, 7.839], [7.02, 1.746, 4.873], [3.392, 8.602, 2.976], [4.779, 4.566, 8.508], [0.242, 6.121, 8.316], [6.989, 0.508, 7.883], [4.407, 11.184, 10.934], [6.209, 6.272, 11.034], [1.509, 10.895, 3.789], [10.013, 5.641, 10.903], [0.629, 10.446, 7.739], [6.703, 8.866, 9.715], [4.205, 8.909, 5.449], [2.075, 10.488, 9.897], [8.695, 10.666, 9.502], [9.756, 7.188, 3.648], [8.758, 1.062, 1.054], [7.98, 9.585, 0.607], [3.58, 3.852, 2.356], [0.787, 6.566, 2.578], [8.188, 8.083, 5.504], [2.678, 6.058, 9.461], [9.213, 2.217, 3.37], [4.336, 2.188, 0.75], [6.446, 1.344, 11.029], [2.083, 2.069, 3.272], [9.76, 4.312, 8.363], [7.211, 6.707, 3.467], [9.556, 6.171, 6.736], [4.882, 7.196, 8.565], [0.171, 4.425, 6.397], [3.143, 5.883, 6.954], [0.608, 7.453, 10.488], [6.546, 11.127, 2.081], [6.887, 2.44, 2.247], [2.268, 0.143, 1.28], [5.813, 5.101, 2.067], [5.373, 4.97, 6.03], [7.911, 9.161, 3.154], [5.237, 2.523, 6.712], [4.357, 4.569, 0.136], [3.683, 6.544, 4.515], [4.114, 6.7, 1.267], [7.217, 3.844, 7.864], [1.712, 8.477, 4.949], [5.074, 0.093, 5.771]], "P": [[3.423, 3.498, 0.85], [4.919, 1.425, 10.667], [8.372, 0.486, 8.329], [10.893, 7.519, 2.613], [10.615, 5.182, 7.37], [5.229, 5.732, 0.762]], "Si": [[8.445, 3.478, 8.845], [10.478, 10.092, 6.957], [4.145, 8.291, 1.605], [10.294, 7.217, 10.96], [3.31, 2.994, 3.737], [7.014, 9.597, 1.886], [7.269, 5.265, 2.778], [2.002, 9.885, 8.387], [2.93, 10.537, 0.052], [8.755, 7.57, 6.918], [9.163, 4.461, 0.385], [6.172, 8.131, 8.378], [4.58, 10.001, 6.567], [8.268, 7.811, 3.941], [9.861, 1.937, 1.887], [3.825, 5.342, 5.583], [1.478, 0.754, 2.568], [5.685, 3.946, 7.31], [7.669, 2.611, 3.682], [8.151, 9.294, 10.252], [3.233, 8.09, 4.495], [0.734, 9.601, 4.318], [7.165, 1.178, 1.283], [5.484, 1.595, 5.425], [3.901, 5.917, 8.403], [1.369, 6.954, 9.153]]}}, "structure_relaxed_by_dft": {"cubic_cell_side_angstrom": 11.199, "positions_angstrom": {"O": [[9.253, 8.13, 10.104], [3.333, 9.028, 0.427], [5.775, 9.295, 7.375], [10.079, 7.72, 1.295], [9.763, 8.697, 7.446], [9.407, 0.095, 7.214], [10.767, 9.964, 5.36], [1.882, 8.26, 8.372], [8.352, 5.13, 1.609], [8.865, 1.882, 8.811], [7.487, 4.207, 3.962], [11.198, 1.084, 2.059], [3.293, 10.303, 7.504], [2.102, 3.306, 0.312], [4.635, 2.053, 9.385], [10.093, 3.309, 1.036], [5.703, 8.698, 1.703], [3.074, 4.06, 4.919], [0.051, 8.976, 2.955], [4.58, 2.087, 4.17], [8.226, 3.834, 10.4], [7.449, 7.285, 7.861], [7.036, 1.744, 4.876], [3.388, 8.591, 2.961], [4.778, 4.572, 8.503], [0.219, 6.139, 8.313], [6.977, 0.5, 7.872], [4.402, 0.0, 10.893], [6.202, 6.233, 11.003], [1.508, 10.874, 3.778], [10.001, 5.645, 10.884], [0.621, 10.423, 7.725], [6.689, 8.866, 9.73], [4.213, 8.906, 5.431], [2.07, 10.486, 9.88], [8.678, 10.669, 9.495], [9.737, 7.195, 3.663], [8.76, 1.069, 1.06], [7.979, 9.601, 0.617], [3.592, 3.839, 2.36], [0.755, 6.53, 2.587], [8.151, 8.062, 5.515], [2.658, 6.035, 9.464], [9.217, 2.236, 3.366], [4.362, 2.188, 0.755], [6.455, 1.336, 11.02], [2.104, 2.051, 3.276], [9.772, 4.296, 8.338], [7.195, 6.718, 3.441], [9.533, 6.158, 6.742], [4.857, 7.201, 8.597], [0.189, 4.462, 6.381], [3.144, 5.89, 6.952], [0.605, 7.458, 10.493], [6.533, 11.135, 2.086], [6.889, 2.453, 2.245], [2.281, 0.142, 1.272], [5.8, 5.1, 2.055], [5.371, 4.969, 6.026], [7.908, 9.175, 3.168], [5.251, 2.521, 6.715], [4.334, 4.562, 0.141], [3.69, 6.538, 4.508], [4.12, 6.701, 1.241], [7.22, 3.852, 7.858], [1.714, 8.462, 4.948], [5.079, 0.09, 5.765]], "P": [[3.429, 3.478, 0.861], [4.934, 1.439, 10.655], [8.358, 0.484, 8.319], [10.869, 7.494, 2.621], [10.611, 5.19, 7.361], [5.222, 5.719, 0.747]], "Si": [[8.451, 3.477, 8.831], [10.46, 10.076, 6.944], [4.151, 8.289, 1.593], [10.28, 7.221, 10.959], [3.317, 2.989, 3.745], [7.011, 9.605, 1.897], [7.255, 5.268, 2.768], [1.999, 9.876, 8.372], [2.936, 10.538, 0.036], [8.73, 7.555, 6.927], [9.162, 4.462, 0.38], [6.156, 8.122, 8.397], [4.585, 9.99, 6.558], [8.246, 7.815, 3.949], [9.869, 1.948, 1.886], [3.821, 5.341, 5.582], [1.488, 0.747, 2.563], [5.686, 3.947, 7.311], [7.672, 2.621, 3.685], [8.141, 9.303, 10.256], [3.236, 8.083, 4.484], [0.732, 9.581, 4.31], [7.167, 1.187, 1.287], [5.499, 1.591, 5.429], [3.888, 5.916, 8.409], [1.359, 6.949, 9.156]]}}, "run_times": ["melt and quench on the learned potential PET-MAD-S 1.6, 4 runs (96 to 103 atoms): 3,487 to 7,822 s each on 4 vCPUs (AMD EPYC, Intel Xeon).", "r²SCAN+rVV10 relaxation in VASP, 6 runs (96 to 103 atoms): 366 to 611 s each on 16 vCPUs (AMD EPYC, Intel Xeon).", "r²SCAN response to a field in VASP, 4 runs (96 to 99 atoms): 1,470 to 1,872 s each on 16 vCPUs (AMD EPYC).", "r²SCAN response to a field in VASP (again, by damped steps, as the Born charges had missed their sum rule), 2 runs (96 to 99 atoms): 2,274 to 2,673 s each on 16 vCPUs (AMD EPYC).", "r²SCAN+rVV10 force constants in VASP, 4 runs (96 to 99 atoms): 556 to 761 s each on 16 vCPUs (AMD EPYC, Intel Xeon).", "r²SCAN+rVV10 elastic constants in VASP, 6 runs (96 to 103 atoms): 757 to 1,078 s each on 16 vCPUs (AMD EPYC, Intel Xeon).", "HSE06 levels in VASP, 4 runs (96 to 99 atoms): 127 to 220 s each on 16 vCPUs (AMD EPYC, Intel Xeon).", "r²SCAN optical spectrum in VASP, 4 runs (96 to 99 atoms): 426 to 632 s each on 16 vCPUs (AMD EPYC, Intel Xeon).", "melt and quench on the learned potential PET-MAD-S 1.6 (with VASP's single points, to correct its pressure), 2 runs (96 atoms): 4,314 to 6,016 s each on 4 vCPUs (AMD EPYC)."]}